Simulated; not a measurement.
{"formula": "RbLi6IrO6", "space_group": "R-3m", "property": "refractive index and optical absorption", "method": {"name": "r²SCAN by independent particles, moved to HSE06's gap, without excitons, local fields, phonons or spin–orbit coupling", "program": "dft", "known_error": "We have no test on magnets, and in our tests on 54 other crystals with direct gaps over 1.2 eV, it missed the refractive index measured below the gap by 3% on average."}, "notes": ["Spin–orbit coupling, which is left out, may change the gap and this spectrum.", "The onsets share the error of HSE06's gap. In our one test on a magnet of a 4d or 5d metal HSE06's gap was about 2 eV wider than the measured one, and in 44 magnetic insulators of 3d metals it missed by 0.7 eV on average.", "The remaining notes are on the crystal's structure and ground state.", "The magnetic orders were compared without spin–orbit coupling, which is strong on Ir, and can change which is lowest.", "r²SCAN can choose the wrong magnetic order, or give one to a crystal that really has none."], "caution": "Some of these results are doubtful; see the notes after them.", "values": {"refractive_index_at_long_wavelengths": 2.07, "electronic_permittivity": 4.29, "refractive_index_at_589_nm": 2.3, "refractive_index_at_589_nm_by_polarisation": {"across c": 2.37, "along c": 2.15}, "birefringence_at_long_wavelengths": 0.153, "birefringence_at_589_nm": 1.147, "abbe_number": null, "onset_of_direct_absorption_at_1_per_μm_eV": 1.8, "onset_above_band_gap_eV": 0.11, "onset_of_direct_absorption_at_10_per_μm_eV": 1.84, "direct_absorption_at_589_nm_per_μm": 6.0, "efficiency_of_an_ideal_solar_cell_0.5_μm_thick_by_direct_absorption_percent": 19.1}, "structure": {"cell": {"a": 8.209, "c": 7.169}, "sites": [["Rb", "3a", 0, 0, 0], ["Li", "18g", 0.3388, 0, 0.5], ["Ir", "3b", 0, 0, 0.5], ["O", "18h", 0.1176, 0.8824, 0.6545]], "relaxed_in": "r²SCAN", "starting_structure": "a calculated one, made by putting other elements into a structure from the Materials Project or the Crystallography Open Database and relaxing it with the learned potential PET-OMat"}, "ground_state": {"method": "r²SCAN", "program": "dft", "energy_above_hull_meV_per_atom": 4, "magnetic_order": "antiferromagnetic"}, "notes_on_the_results": {"notes": ["Every transition is moved up by 1.31 eV, which makes the least direct gap 1.71 eV, as in HSE06. That is also its band gap, to within 0.02 eV.", "The transition across r²SCAN's least direct gap is forbidden or nearly so: its Kane energy 2|p|²/m is under 0.01 eV. No transition at that point up to 3.0 eV higher has a mean Kane energy of 1 eV.", "The polarisations' onsets lie close together: their spread, from where one reaches 1 per μm to where all do, is 0.03 eV.", "Up to 9 eV, the mean ε₂, smoothed by 0.1 eV, has 5 peaks, of which the lowest in energy and the most prominent are 2.0 at 1.9 eV, 1.4 at 2.8 eV, 3.6 at 4.4 eV and 4.4 at 7.2 eV.", "Light of 589 nm lies above the direct gap, so the index there is the real part of a complex one, which we haven't tested and which can change fast with the wavelength. The mean index doesn't rise from 656 nm to 486, where it is 2.19 and 2.07, so it has no Abbe number.", "Sunlight (AM1.5G) offers 22.8 mA/cm² above the band gap of 1.69 eV, of which a film 500 nm thick on a mirror, with no reflection at its front, absorbs 15.1. With only the radiative loss of a perfect absorber with that gap, a film's efficiency would be 19.1%. That is as uncertain as the absorption near the edge.", "The shift exceeds the gap that it corrects, so the strength of the absorption near the edge is uncertain. Where that absorption is strong, the index is uncertain too, even at long wavelengths. In a magnet one shift for all transitions is crude, and those within an ion's own shell, which colour many such crystals, are missing. Its magnetic order, with its orbitals, has less symmetry than the given structure, and so adds to any difference between polarisations. Domains, or warmth, would average that part out. If p, d or f levels of Ir form a band edge, spin–orbit coupling mixes them, which can brighten a weak or forbidden transition, though not one that parity forbids.", "The order of its spins splits polarisations that the given structure makes alike, so the spread of the onsets is unsure, and the birefringence may owe something to that order.", "HSE06 can hold up moments and open a false gap in a compound of a 4d or 5d metal that is really a metal, as many ruthenates and molybdates are.", "The remaining notes are on the crystal's structure and ground state.", "The pattern of the opposed spins is in doubt, since the order that was lowest in rougher runs seems to lack a change of structure by which the ground state gained.", "A distortion to a lower symmetry strains the crystal by up to 1.2% and shifts atoms by up to 0.03 Å, which is averaged out in the structure that is given.", "Without a U, the gap in r²SCAN of a compound with moments on an open d shell can be several times too narrow.", "By the formula's charges, its Ir has four 5d electrons, and in an octahedron spin–orbit coupling usually leaves such an ion with no moment (J = 0). So the real crystal may well have no moments on Ir, and no order of them. In our tests K₂OsBr₆ and Ba₂YIrO₆ kept their moments even with the coupling, though both are really non-magnetic (Warzanowski et al., doi:10.1103/PhysRevB.108.125120, 2023; and Hammerath et al., arXiv:1707.06027, 2017)."]}, "run_times": {"this_property": ["HSE06 single point with band energies (28 atoms, 36 k-points, bands at 7 k-points, spin-polarised): 26 s on 16 vCPUs (AMD EPYC).", "r²SCAN single point with independent-particle optics (28 atoms, 144 k-points, 158 bands, k·p interpolation between the k-points, spin-polarised): 99 s on 16 vCPUs (Intel Xeon).", "r²SCAN single point with independent-particle optics (28 atoms, 144 k-points, 1 k-point for the optics, 42 empty bands, spin-polarised): 16 s on 16 vCPUs (AMD EPYC).", "Together these used 38 vCPU-minutes."]}}